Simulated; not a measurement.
{"what": "The least recoil energy that knocks SiH off a surface, as in sputtering and in the ion step of plasma atomic layer etching", "surface": "Si₀.₅Ge₀.₅(100)-(2×1), with one H on each dimer atom, then modified (added O: 1 in the cell, or 0.8 per nm²)", "kick": "It's given to the group SiH, led by its Si, along the outward normal.", "series": "Other records change the material, its ending, the modifier, its coverage, the kicked atoms or the angle.", "method": "Born–Oppenheimer molecular dynamics in plane-wave PAW DFT, with r²SCAN in VASP, a cutoff of 400 eV and no dipole correction. It has a shifted 2×2 mesh, Gaussian smearing of 0.08 eV, whose free energy it follows, and the PAW files Ge, H, O and Si.", "search": "The kicked atoms are given one common velocity, and the rest start still, at 0 K. Velocity Verlet moves them on VASP's forces, with no thermostat and a time step that keeps each move under about 0.1 Å. As bonds stretch, the electrons are solved again from spin-polarised starts, and a lower state is taken. A trial near the threshold then goes back to about where that state became the lower. The energy that it still gains is added to the outward motion of the kicked atoms and their ligands. A trial ends once the leading atom has turned back, or has come clear, with whatever it carries, by 2.5 Å more than the covalent radii's sum and at least 4 Å, or by 0.8 Å less once it's over the whole slab and pulled by under 0.2 eV/Å. One that does neither in 1.6 ps or 700 steps, or that nears the slab's next image, counts as not leaving. One that is clear counts as leaving if it has energy to spare. That is its kinetic energy along the normal, less the binding that remains and the numerical drift of the total energy, of which a hot molecule, or one with atoms that weren't kicked, is charged only its rise's share. The binding comes from the slab and the fragment calculated apart, each neutral and as it stands. Kicks are tried until one that takes it off and one that doesn't lie within 6%. That assumes that a stronger kick never does less, which can fail where the atom runs into others or can take them with it. Where that seemed likely, a weaker kick was tried too.", "limits": "This is one site and one direction, and counts only the first flight. What leaves is taken to be neutral, and the electrons stay in their lowest state that was found. Their total spin is free to change, which a real flight may be too quick for, and would then cost more. There are no vibrations, which would spread the threshold, and no spin–orbit coupling, which would lower it for a heavy open-shell atom. It isn't the ion energy at which sputtering begins, since an ion passes on only part of its energy, and that has to be turned outwards.", "check_against_measurements": "Three thresholds in r²SCAN were checked against electron-beam damage. A threshold's largest part is the energy to free an atom, which was checked by 24 elements' cohesive energies, without zero-point or spin–orbit terms. In r²SCAN those are a mean of 0.36 eV (6%) off, and the differences between elements 0.51 eV (25%), of which 94% have the right sign. The three thresholds meet the marks that were set beforehand, and those differences miss theirs, of 20%. Neither check has a surface of this sort, so it's unchecked.", "slab": "Ge₂₈H₂₄OSi₂₈, over 122 Å². The slab was cut from the bulk crystal, with 7 atomic layers and an H-capped back. The lowest 2 layers and their H are held. Of the surface before its modification: The alloy is one random arrangement, with each layer half Ge and every dimer Si–Ge, whereas Ge gathers at a real face. The modified layer is the lowest, in r²SCAN+rVV10 in our DFT code, of those that learned potentials proposed after 4,057 trial structures. A plasma leaves a layer that is less ordered, and often thicker. Its lattice is r²SCAN+rVV10's, from our DFT code. Its free atoms were relaxed in r²SCAN in VASP, to a largest force of 0.04 eV/Å.", "threshold_in_r²SCAN": {"eV": 11.5, "between_eV": [11.23, 11.85], "found": "as the middle of those two kicks, to within 2.7%", "the_Si_leaves_just_above_it_as": "SiH", "ratio_to_the_frozen_removal_energy": 1.4}, "the_kicked_atoms": {"about": "In r²SCAN, before the kick. Bonds are judged by distance, up to 1.25 times the covalent radii's sum, but none is counted between a compound's cations, and only one for an H on a non-metal. Bader's charges scatter by about 0.1 e between like atoms, and divide a bond between the host's own atoms unreliably.", "kicked_mass_Da": 29.1, "depth_of_the_Si_under_the_highest_atom_Å": 1.38, "bonds_to_the_rest_Å": {"Si–Si": [2.34], "Si–Ge": [2.45], "Si–O": [1.65]}, "bonds_within_the_group_Å": {"Si–H": [1.49]}, "Bader_charges_e": {"the_kicked_Si": 1.55, "the_whole_group": 0.92, "mean_of_the_atoms_that_hold_it": {"Ge": 0.07, "O": -1.64, "Si": 0.1}}, "the_slab's_gap_on_these_k_points_eV": 1.78}, "frozen_removal_energy": {"about": "The energy to take the kicked atoms far away with every atom frozen, theirs and the slab's, as single points on the r²SCAN structure. The slab and the free atoms are each neutral, and each the lowest that a few starting spins led to. The other methods start from r²SCAN's electronic states, and only rVV10 has long-range dispersion. Nothing relaxes, so it's more than a desorption energy.", "eV": {"r²SCAN": 8.25, "r²SCAN+rVV10": 8.4, "PBEsol": 8.11, "RPBE": 7.12, "HSE06": 8.44}, "the_methods": "agree that it costs energy", "spread_eV": 1.32, "spread_%_of_r²SCAN's": 16.0, "moments_in_r²SCAN_μB": {"free SiH": 1, "the slab that is left": 0.98}}, "trials_in_r²SCAN": [{"kick_eV": 11.23, "outcome": "the Si turned back", "after_fs": 228, "steps_calculated": 245, "highest_rise_of_the_group's_centre_Å": 3.96, "gained_by_changes_of_spin_state_eV": 0.06, "drift_of_the_total_energy_%_of_the_kick": 0.2}, {"kick_eV": 11.85, "outcome": "SiH leaves", "after_fs": 88, "steps_calculated": 98, "highest_rise_of_the_group's_centre_Å": 3.86, "kinetic_energy_along_the_normal_eV": 0.97, "binding_that_remains_eV": 0.13, "spare_eV": 0.83, "gained_by_changes_of_spin_state_eV": 0.06, "drift_of_the_total_energy_%_of_the_kick": 0.3}], "the_slowest_flight_that_left": {"about": "In r²SCAN, after the kick of 11.85 eV. The rise, the kinetic energy and the pull are along the normal, for the centre of mass of the kicked atoms with any ligands that hung on them, less any that have broken away. Their moment is that within the PAW spheres, which hold only part of it.", "columns": ["fs", "rise_Å", "kinetic_energy_eV", "the_cell's_potential_energy_eV", "pull_back_eV_per_Å", "moment_μB"], "rows": [[6.12, 0.53, 10.48, 1.33, 4.8, 0.0], [12.2, 1.0, 7.74, 3.73, 6.32, 0.0], [20.71, 1.55, 4.84, 5.79, 4.37, 0.19], [29.8, 2.01, 3.19, 6.57, 2.86, 0.08], [42.01, 2.51, 2.04, 7.4, 1.63, 0.09], [57.04, 3.02, 1.46, 8.25, 0.99, 0.2], [74.5, 3.52, 1.08, 8.81, 0.52, 0.24]], "hardest_pull_eV_per_Å": 6.32, "at_a_rise_of_Å": 1.0, "as_SiH_comes_clear": {"angle_from_the_normal_deg": 39, "kinetic_energy_of_its_sideways_motion_eV": 0.62, "kinetic_energy_of_its_rotation_and_vibration_eV": 0.48, "kinetic_energy_of_the_slab_eV": 0.93, "largest_move_of_an_atom_of_the_slab_Å": 0.98}}, "tests_of_the_method": {"The frozen removal energy in r²SCAN on a Γ-centred 3×3 mesh": {"eV": 8.25, "difference_eV": 0.0, "difference_%": 0.0}}, "structure": {"about": "In Å, with atoms counted from 0.", "cell": [[11.067, 0.0, 0.0], [0.0, 11.067, 0.0], [0.0, 0.0, 24.8]], "symbols": ["Si", "Si", "Ge", "Si", "Ge", "Si", "Ge", "Ge", "Ge", "Si", "Ge", "Si", "Si", "Si", "Ge", "Ge", "H", "H", "H", "H", "H", "H", "H", "H", "H", "H", "H", "H", "H", "H", "H", "H", "Si", "Ge", "Ge", "Si", "Ge", "Si", "Si", "Ge", "Si", "Ge", "Si", "Ge", "Si", "Ge", "Ge", "Si", "Ge", "Si", "Si", "Ge", "Si", "Ge", "Ge", "Si", "Ge", "Si", "Si", "Ge", "Ge", "Ge", "Si", "Si", "Si", "Ge", "Si", "Ge", "Si", "Ge", "Si", "Ge", "H", "H", "H", "H", "H", "H", "H", "H", "O"], "positions": [[8.3, 5.533, 2.959], [0.0, 8.3, 2.959], [8.3, 0.0, 2.959], [0.0, 2.767, 2.959], [2.767, 5.533, 2.959], [5.533, 8.3, 2.959], [2.767, 0.0, 2.959], [5.533, 2.767, 2.959], [9.683, 4.15, 4.343], [1.383, 6.917, 4.343], [9.683, 9.683, 4.343], [1.383, 1.383, 4.343], [4.15, 4.15, 4.343], [6.917, 6.917, 4.343], [4.15, 9.683, 4.343], [6.917, 1.383, 4.343], [7.483, 4.721, 2.046], [9.133, 6.326, 2.044], [0.831, 9.102, 2.049], [10.237, 7.505, 2.044], [7.467, 10.225, 2.018], [9.121, 0.841, 2.006], [10.257, 1.954, 2.036], [0.807, 3.582, 2.037], [3.584, 6.371, 2.0], [1.93, 4.685, 2.029], [6.342, 9.119, 2.042], [4.724, 7.488, 2.036], [1.928, 10.234, 2.017], [3.598, 0.842, 2.015], [6.372, 3.599, 2.017], [4.704, 1.916, 2.021], [0.053, 5.52, 5.712], [2.744, 8.281, 5.744], [11.068, 0.045, 5.762], [2.719, 2.813, 5.673], [5.53, 5.536, 5.717], [8.264, 8.296, 5.681], [5.546, 11.047, 5.7], [8.344, 2.729, 5.785], [1.36, 4.125, 7.143], [4.147, 6.915, 7.219], [1.402, 9.715, 7.072], [4.123, 1.385, 6.972], [6.947, 4.164, 7.038], [9.682, 6.926, 7.013], [6.893, 9.654, 7.137], [9.721, 1.385, 7.24], [2.703, 5.509, 8.637], [5.544, 8.292, 8.619], [2.799, 11.051, 8.357], [5.538, 2.789, 8.344], [8.289, 5.528, 8.34], [11.049, 8.385, 8.423], [8.298, 11.049, 8.606], [0.046, 2.747, 8.593], [4.229, 4.087, 9.93], [6.939, 6.768, 9.801], [4.13, 9.773, 9.823], [6.834, 1.452, 9.907], [9.646, 4.236, 9.851], [1.278, 7.028, 9.973], [9.584, 9.533, 9.936], [1.535, 1.311, 9.814], [6.052, 5.05, 11.105], [8.689, 7.681, 11.115], [5.033, 0.455, 11.099], [7.784, 3.321, 11.152], [10.504, 6.053, 11.15], [2.379, 8.866, 11.177], [0.858, 10.777, 11.382], [3.321, 2.194, 11.135], [5.715, 5.491, 12.487], [8.258, 8.103, 12.534], [5.395, 0.044, 12.484], [8.188, 2.957, 12.597], [10.828, 5.648, 12.546], [2.906, 8.419, 12.56], [2.865, 2.532, 12.57], [0.957, 11.306, 12.767], [-0.712, 10.347, 11.149]], "held_atoms": [0, 1, 2, 3, 4, 5, 6, 7, 8, 9, 10, 11, 12, 13, 14, 15, 16, 17, 18, 19, 20, 21, 22, 23, 24, 25, 26, 27, 28, 29, 30, 31], "kicked_atoms": [70, 79], "direction_of_the_kick": [0, 0, 1], "moves_of_over_0.2_Å_by_the_end_of_the_trial_at_11.85_eV": {"Ge 54": [0.18, -0.04, 0.2], "Si 62": [0.52, 0.32, 0.77], "Ge 69": [0.09, -0.15, 0.3], "Si 70": [-0.94, -0.95, 3.89], "H 73": [0.0, -0.17, 0.12], "H 77": [-0.32, 0.31, 0.46], "H 79": [0.25, -0.91, 3.17], "O 80": [0.72, 0.19, 0.49]}}, "run_times": ["r²SCAN relaxation in VASP (81 atoms): 281 s on 32 vCPUs (AMD EPYC).", "single point in VASP (r²SCAN), 5 runs (79 to 81 atoms): 82 to 745 s each on 32 vCPUs (AMD EPYC, Intel Xeon).", "single points of a free atom or molecule in VASP, in several spin states (r²SCAN), 2 runs (2 atoms): 37 to 43 s each on 16 vCPUs (AMD EPYC).", "a leg of a r²SCAN trajectory in VASP, 8 runs (81 atoms): 1,112 to 4,655 s each on 32 vCPUs (AMD EPYC, Intel Xeon).", "single points in VASP (r²SCAN, r²SCAN+rVV10, PBEsol, RPBE), 2 runs (79 to 81 atoms): 139 to 494 s each on 32 vCPUs (AMD EPYC).", "single points of a free atom or molecule in VASP, in several spin states (r²SCAN, r²SCAN+rVV10, PBEsol, RPBE) (2 atoms): 78 s on 16 vCPUs (AMD EPYC).", "r²SCAN single point in VASP, with Bader's charges by critic2 (81 atoms): 81 s on 32 vCPUs (AMD EPYC).", "single points in VASP (r²SCAN, HSE06), 2 runs (79 to 81 atoms): 789 to 1,718 s each on 32 vCPUs (AMD EPYC).", "single points of a free atom or molecule in VASP, in several spin states (r²SCAN, HSE06) (2 atoms): 43 s on 16 vCPUs (AMD EPYC)."]}